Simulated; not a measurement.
{"formula": "KTl2SbBr6", "space_group": "R3", "property": "band gap", "method": {"name": "HSE06, without phonons or spin–orbit coupling, but for the values that name the coupling", "program": "dft", "known_error": "In our tests on ten halides of Tl or Pb, HSE06 without spin–orbit coupling missed the measured gap by 0.3 eV on average, either way."}, "notes": ["The change that spin–orbit coupling makes to the gap is from HSE06 made self-consistent with it.", "In our tests on five halides of Tl or Pb, HSE06's gap with the coupling was 0.4 to 1.0 eV narrower than the measured one.", "Coordinates of k are in the reciprocal axes of the conventional cell."], "caution": "The crystal's structure or ground state is in some doubt; see the notes after the results.", "structure": {"cell": {"a": 8.205, "c": 18.648}, "sites": [["K", "3a", 0, 0, 0], ["Tl", "3a", 0, 0, 0.224], ["Tl", "3a", 0, 0, 0.7414], ["Sb", "3a", 0, 0, 0.5139], ["Br", "9b", 0.0226, 0.7445, 0.6058], ["Br", "9b", 0.0713, 0.3459, 0.1019]], "relaxed_in": "r²SCAN+rVV10", "starting_structure": "a calculated one from the Alexandria database"}, "values": {"band_gap_eV": 3.5, "gap_type": "direct", "valence_top_at": "zone-boundary point k = (0, 0, 1.5)", "conduction_bottom_at": "zone-boundary point k = (0, 0, 1.5)", "least_direct_gap_eV": 3.5, "band_gap_with_spin_orbit_eV": 3.31, "least_direct_gap_with_spin_orbit_eV": 3.31}, "ground_state": {"method": "r²SCAN+rVV10", "program": "dft", "energy_above_hull_meV_per_atom": 51, "band_gap_eV": 3.04, "band_gap_with_spin_orbit_eV": 2.85, "magnetic_order": "none"}, "notes_on_the_results": {"notes": ["The remaining notes are on the crystal's structure and ground state.", "The crystal's relaxation moved far from the starting structure."]}, "run_times": {"this_property": ["HSE06 single point with band energies, 2 runs (10 atoms, 16 k-points): 16 s (bands at 3 k-points) and 21 s (bands at 4 k-points) on 16 vCPUs (Intel Xeon).", "HSE06+SOC single point with band energies (10 atoms, 16 k-points, bands at 3 k-points): 5.0 min on 16 vCPUs (Intel Xeon).", "Together these used 90 vCPU-minutes."]}}